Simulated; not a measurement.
{"formula": "MnTi2O4", "space_group": "I4_1/a", "property": "a calculation that gave no result", "of": {"calculation": "magnetocrystalline anisotropy", "settings": {"functional": "r2SCAN", "self-consistent": false}}, "method": {"name": "magnetocrystalline anisotropy, for the crystal as relaxed in r²SCAN+U (U = 1.7 eV on Mn and 1.4 eV on Ti)", "program": "dft"}, "notes": ["The remaining notes are on the crystal's structure and ground state.", "In our tests on oxides, the gap in r²SCAN with a U missed measured ones by 0.5 eV on average, and was about as often too wide as too narrow.", "r²SCAN+U can choose the wrong magnetic order, or give one to a crystal that really has none.", "With a U, an order of the d orbitals can distort a crystal far more than it really does."], "caution": "The crystal's structure or ground state is in some doubt; see the notes after the results.", "structure": {"origin_choice": 2, "cell": {"a": 6.106, "c": 8.739}, "sites": [["Mn", "4a", 0, 0.25, 0.125], ["Ti", "8d", 0, 0, 0.5], ["O", "16f", 0.0119, 0.026, 0.7404]], "relaxed_in": "r²SCAN+U (U = 1.7 eV on Mn and 1.4 eV on Ti)", "starting_structure": "a calculated one from the Materials Project"}, "ground_state": {"method": "r²SCAN+U", "program": "dft", "energy_above_hull_meV_per_atom": 0, "magnetic_order": "ferrimagnetic", "kind_of_order_is_decided_in_this_method": false}, "notes_on_the_results": {"notes": ["The anisotropy is not settled, since the spins' response to spin–orbit coupling comes out unstable. An unstable response may be the method's fault, or the calculated collinear order may be no minimum.", "The remaining notes are on the crystal's structure and ground state.", "The crystal's relaxation began in space group Fd-3m with 14 atoms in the primitive cell, and didn't keep that symmetry.", "The lowest calculated mixture of competing phases rests on the fitted energy of Mn, with which that metal's compounds are usually off by 0.1 eV for each of its atoms, and seldom by over 0.3. Alloys and other metal-rich compounds of Mn are left out in r²SCAN+U, and one of them might lower the mixture.", "The magnetic order is undecided, since the lowest states are too close to rank with confidence.", "The gap depends on the order: in r²SCAN+U and on the same k-points, another state, with opposed spins and no net moment, has a gap that is 0.29 eV wider."]}, "run_times": {"this_calculation": ["r²SCAN single point with force-theorem magnetic anisotropy, stopped by an error, 3 runs (14 atoms, 5×5×5 k-mesh, spin-polarised): 42 to 76 s each on 16 vCPUs (AMD EPYC), summing to 2.8 min."]}}